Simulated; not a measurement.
{"formula": "CoRhPd", "space_group": "P3m1", "property": "band gap", "method": {"name": "HSE06, without phonons or spin–orbit coupling", "program": "dft", "known_error": "In our tests HSE06 closed several narrow gaps, of up to 0.3 eV, and an optical one of 0.75 eV. A zero can also be false where the real crystal has a lower symmetry."}, "notes": ["The remaining notes are on the crystal's structure and ground state.", "r²SCAN puts the magnetic metals Cr, Fe and Co too low in energy beside many of their compounds, so one that has been made can seem unstable, most of all where that element is among its competing phases.", "r²SCAN can give a metal moments that are too large, or that the real one lacks, and can choose the wrong order."], "caution": "The crystal's structure or ground state is in some doubt; see the notes after the results.", "structure": {"cell": {"a": 2.677, "c": 6.5}, "sites": [["Co", "1a", 0, 0, 0], ["Rh", "1b", "1/3", "2/3", 0.3105], ["Pd", "1c", "2/3", "1/3", 0.673]], "relaxed_in": "r²SCAN", "starting_structure": "a calculated one from the Alexandria database"}, "values": {"band_gap_eV": 0.0}, "ground_state": {"method": "r²SCAN", "program": "dft", "energy_above_hull_meV_per_atom": 61, "band_gap_eV": 0.0, "magnetic_order": "ferromagnetic"}, "notes_on_the_results": {"notes": ["Neither spin has a gap at the Fermi level in HSE06.", "The remaining notes are on the crystal's structure and ground state.", "The ground state leaves out spin–orbit coupling, which is strong on Rh, and can change or remove the moments, and with them the order and any gap."]}, "run_times": {"this_property": ["HSE06 single point with band energies (3 atoms, 500 k-points, bands at 10 k-points, spin-polarised): 1.9 min on 16 vCPUs (Intel Xeon).", "HSE06 single point (3 atoms, 500 k-points, spin-polarised): 54 s on 16 vCPUs (Intel Xeon).", "Together these used 44 vCPU-minutes."]}}